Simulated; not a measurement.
{"formula": "Ba2BiCu4O8", "space_group": "Cmmm", "property": "Bader charges", "method": {"name": "r²SCAN+U (U = 3 eV on Cu), with Bader's analysis of the density", "program": "our DFT code", "known_error": "In our tests on over 100 crystals, our DFT code's and VASP's mean charges of an element differed by 0.01 e in the median, and by about 0.3 e at most, in perchlorates, where our DFT code's match a calculation with all the electrons."}, "notes": ["Sites are numbered by element in the order of the structure's list, and are given only where an element's atoms differ by 0.05 e or more.", "A Bader charge is not an oxidation state: in a salt it's usually smaller, and in an alloy it also counts how the atoms share the space.", "Our own script averages the atoms' charges, and gives any maximum of the density on a bond between two like atoms of a non-metal or metalloid to those atoms.", "Electrons between the atoms, as in an electride, count as an atom's unless the density has a maximum there.", "The values leave out spin–orbit coupling.", "The remaining notes are on the crystal's structure and ground state.", "r²SCAN+U can choose the wrong magnetic order, or give one to a crystal that really has none."], "caution": "The crystal's structure or ground state is in some doubt; see the notes after the results.", "values": {"mean_charges_e": {"Ba": 1.58, "Bi": 1.94, "Cu": 1.11, "O": -1.19}, "charges_of_unlike_sites_e": {"Cu1": 1.07, "Cu2": 1.14, "O1": -1.23, "O2": -1.23, "O3": -1.07, "O4": -1.23}, "mean_basin_volumes_Å3": {"Ba": 22.4, "Bi": 16.3, "Cu": 11.4, "O": 12.7}}, "structure": {"cell": {"a": 3.891, "b": 27.367, "c": 3.909}, "sites": [["Ba", "4i", 0, 0.1362, 0], ["Bi", "2a", 0, 0, 0], ["Cu", "4j", 0, 0.2864, 0.5], ["Cu", "4j", 0, 0.4358, 0.5], ["O", "4i", 0, 0.4433, 0], ["O", "4j", 0, 0.056, 0.5], ["O", "4j", 0, 0.218, 0.5], ["O", "4j", 0, 0.3528, 0.5]], "relaxed_in": "r²SCAN+U (U = 3 eV on Cu)", "starting_structure": "a calculated one, made by putting other elements into a structure from the Materials Project or the Crystallography Open Database and relaxing it with the learned potential PET-OMat"}, "ground_state": {"method": "r²SCAN+U", "program": "our DFT code", "energy_above_hull_meV_per_atom": 59, "magnetic_order": "antiferromagnetic"}, "notes_on_the_results": {"notes": ["The remaining notes are on the crystal's structure and ground state.", "The crystal comes out as a metal with its U, which suits insulators: a U favours moments, and an order of charges or orbitals that would open a gap can be missed."]}, "run_times": {"this_property": ["Our DFT code, r²SCAN+U single point with Bader charges (30 atoms, 400 k-points, spin-polarised): 6.4 min on 16 vCPUs (AMD EPYC)."]}}